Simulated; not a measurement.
{"formula": "Ca4P6O19", "space_group": "P-1", "property": "point defect", "of": {"defect": "C on O's site", "site": ["O", "2i", 0.3902, 0.7255, 0.7181]}, "method": {"name": "r²SCAN supercell at one k-point, searched from several starting structures in PBEsol, relaxed in VASP, given its energies by single points in our DFT code, corrected for its size, and set against HSE06's band edges", "program": "VASP 6.6.1 for the supercells' structures, with our DFT code for their energies, our DFT code for the band edges and the permittivity, and pydefect 0.10.1 for the correction", "known_error": "Twenty-four acceptors' levels were 0.26 eV from measured ones on average, and mostly too deep; formation energies were 0.5 eV off for Schottky and Frenkel pairs, nearly all in halides, and a like calculation of neutral oxygen vacancies was 0.8 eV off. All those tests but the oxygen vacancies' had VASP's energies for the supercells, and not our DFT code's. The cells weren't relaxed again in our DFT code, which would usually change the energies only slightly. A capture's relaxation and emission peak are more sensitive to that."}, "notes": ["Charges from +2 to −2 were calculated, in a supercell of 116 atoms whose images lie 11.3 Å apart. There, at one mean-value k-point, away from Γ, VASP relaxed 20 defect structures with PBEsol, and then, with r²SCAN, the best at each charge that the defect held. A relaxation stops, often at its first step in the second functional, once it is predicted to gain under 4 meV more in the first or 8 meV in the second, and that gain is counted. One that runs out of steps may have up to 50 meV left. The size correction (after Kumagai and Oba) uses a static permittivity of 6.1 to 10.7 by axis. Of three sites it is on the one that is lowest at a charge of −2, by 3.37 and 4.20 eV in PBEsol. Its other charges were started only there, and on another site its levels may differ. Of the 19 sites that O has, only three were calculated.", "The remaining notes are on the crystal's structure and ground state.", "The gap in r²SCAN is typically 20 to 30% too narrow, by our tests."], "caution": "Some of these results are doubtful; see the notes after them.", "structure": {"cell": {"a": 6.872, "b": 9.173, "c": 12.82, "alpha": 109.59, "beta": 99.91, "gamma": 91.63}, "sites": [["Ca", "2i", 0.0264, 0.1837, 0.1478], ["Ca", "2i", 0.0986, 0.6484, 0.3338], ["Ca", "2i", 0.1878, 0.0094, 0.6348], ["Ca", "2i", 0.3537, 0.8716, 0.1223], ["P", "2i", 0.125, 0.1875, 0.88], ["P", "2i", 0.2049, 0.6307, 0.6212], ["P", "2i", 0.2728, 0.0526, 0.3754], ["P", "2i", 0.2857, 0.4621, 0.0923], ["P", "2i", 0.3733, 0.3314, 0.5833], ["P", "2i", 0.465, 0.759, 0.8496], ["O", "2i", 0.0023, 0.1172, 0.9436], ["O", "2i", 0.0061, 0.7753, 0.2126], ["O", "2i", 0.0496, 0.5941, 0.6795], ["O", "2i", 0.1113, 0.0958, 0.2973], ["O", "2i", 0.1286, 0.4324, 0.1523], ["O", "2i", 0.1601, 0.7245, 0.5462], ["O", "2i", 0.1792, 0.9681, 0.4417], ["O", "2i", 0.2197, 0.2677, 0.6307], ["O", "2i", 0.2404, 0.35, 0.9652], ["O", "2i", 0.2891, 0.0892, 0.8369], ["O", "2i", 0.2887, 0.477, 0.5504], ["O", "2i", 0.3066, 0.8138, 0.9163], ["O", "2i", 0.3355, 0.6204, 0.0943], ["O", "2i", 0.3502, 0.1336, 0.1202], ["O", "2i", 0.3892, 0.2156, 0.4635], ["O", "2i", 0.3902, 0.7255, 0.7181], ["O", "2i", 0.4241, 0.6185, 0.3492], ["O", "2i", 0.4378, 0.9725, 0.3201], ["O", "2i", 0.4901, 0.4047, 0.1422]], "relaxed_in": "r²SCAN", "starting_structure": "a calculated one from the Materials Project"}, "values": {"host_band_gap_eV": 7.43, "stable_charges": [2, 1, 0, -1, -2], "transition_levels": [{"charges": "+2/+1", "above_valence_band_eV": 2.36, "below_conduction_band_eV": 5.07}, {"charges": "+1/0", "above_valence_band_eV": 2.79, "below_conduction_band_eV": 4.65}, {"charges": "0/-1", "above_valence_band_eV": 2.98, "below_conduction_band_eV": 4.45}, {"charges": "-1/-2", "above_valence_band_eV": 4.47, "below_conduction_band_eV": 2.97}], "formation_energy_with_fermi_level_at_valence_band_top_eV": {"+2": null, "+1": null, "0": 3.89, "-1": 6.87, "-2": 11.34}, "formation_energy_with_fermi_level_in_mid_gap_eV": 3.16, "growth_for_these_energies": {"favours_the_defect": "most", "chemical_potentials_from_elements_at_0_K_eV": {"C": 0.0, "O": -3.19}, "in_equilibrium_with": ["elemental C", "elemental P", "solid Ca₂P₂O₇", "solid CaP₂O₆"]}, "unpaired_electrons": {"+2": null, "+1": null, "0": 2, "-1": 1, "-2": 0}}, "ground_state": {"method": "r²SCAN", "program": "our DFT code", "energy_above_hull_meV_per_atom": 1, "magnetic_order": "none"}, "notes_on_the_results": {"notes": ["Aligned by the mean electrostatic potential, HSE06's valence-band top lies 0.83 eV below r²SCAN's, and its conduction-band bottom 0.35 eV above r²SCAN's, whose gap is 6.26 eV with the supercell's settings. Unless it is said below, a deep level stays put while those edges move, so its depth changes by that edge's shift.", "The formation energies and levels are from single points in our DFT code with r²SCAN, at the same k-point, on the structures that VASP relaxed: the perfect cell's and the defect's at charges of +2, +1, 0, −1 and −2. The elements' energies are our DFT code's too, as the chemical potentials are. The structures, the spins, the orbitals that decide which states count and the relaxation that follows a capture are VASP's. So are r²SCAN's own gap and band edges above, and the energy by which the perfect crystal traps a carrier, which therefore compares only roughly with the energies here.", "At a charge of −2, it has 2 P at 1.64 Å, where O had 2 P at 1.60 Å, and lies 0.6 Å off the site. At a charge of −1, with one unpaired electron and 65% of the atoms' spin on one C, it has 2 P at 1.69 Å, where O had 2 P at 1.60 Å, and lies 0.5 Å off the site. At a charge of 0, with two unpaired electrons and 71% of the atoms' spin on one C, it has 2 P at 1.73 Å, where O had 2 P at 1.60 Å. At a charge of +1, with one unpaired electron and 84% of the atoms' spin on one C and one O, it has 1 O at 1.32 Å and 2 P at 1.76 Å, where O had 2 P at 1.60 Å, and lies 0.7 Å off the site, and 2 P atoms have moved 1.1 Å off their sites. At a charge of +2, it has 1 O at 1.23 Å, where O had 2 P at 1.60 Å (of which 2 P are now 1.85 Å away), and lies 0.7 Å off the site, and 2 P atoms have moved 1.0 to 1.2 Å off their sites.", "O₂ is taken as no richer than at 1000 K and 1 bar, and all else is at 0 K. With the Fermi level near enough to the valence-band top, or less than 1.76 eV below the conduction-band bottom, its energy is below zero, so it would form until it had pushed the Fermi level back.", "The charge 0 is stable by only 0.10 eV, which is within this method's error, so it may not be stable at all. Each charge's spin was chosen at a k-point that splits degenerate levels, and in PBEsol unless another came close there, so a higher one may be the true one. Only the nearest neighbours are listed, so longer bonds may be left out. HSE06 often makes so wide a gap too narrow, by a few tenths of an eV or, in the widest, by over 2 eV, so levels may lie further from one edge or both than is given, and one just inside the true gap may be missed. The edges' error also passes into the formation energies of charged states, and of those with a shallow or localised carrier.", "With two or more holes, this defect may have a lower structure than the search found, since the atoms around it can then bond or move in more ways than were tried. So the values that this is likeliest to change aren't given, and the others are for the structures that were found."]}, "run_times": {"this_property": ["Our DFT code, r²SCAN single point (58 atoms, 18 k-points): 13 s on 16 vCPUs (AMD EPYC).", "Our DFT code, HSE06 single point with band energies (58 atoms, 12 k-points, bands at 1 k-point): 4.4 min on 32 vCPUs (AMD EPYC).", "Our DFT code, r²SCAN single point with band energies (58 atoms, 36 k-points, bands at 4 k-points): 26 s on 16 vCPUs (AMD EPYC).", "Our DFT code, r²SCAN DFPT Γ-point phonons, permittivity and Born charges with their ground state (58 atoms, 18 k-points, further k-points of its own for the field's response): 5.6 min on 16 vCPUs (AMD EPYC).", "pydefect, finite-size charge corrections, 22 runs: 2 to 3 s each on 4 vCPUs (AMD EPYC), summing to 51 s.", "Our DFT code, r²SCAN single point, 6 runs (116 atoms, 1 k-point): from 40 s to 3.6 min (spin-polarised, charged cell) on 4 vCPUs (Intel Xeon), summing to 14 min.", "Its runs, timed or not, include those on the perfect crystal, and any on an element, but not those behind its hull of competing phases."]}}